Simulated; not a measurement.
{"formula": "Ti2Ni2InBi", "space_group": "I-42d", "property": "Bader charges", "method": {"name": "r²SCAN, with Bader's analysis of the density", "program": "our DFT code", "known_error": "In our tests on over 100 crystals, our DFT code's and VASP's mean charges of an element differed by 0.01 e in the median, and by about 0.3 e at most, in perchlorates, where our DFT code's match a calculation with all the electrons."}, "notes": ["A Bader charge is not an oxidation state: in a salt it's usually smaller, and in an alloy it also counts how the atoms share the space.", "Our own script averages the atoms' charges, and gives any maximum of the density on a bond between two like atoms of a non-metal or metalloid to those atoms.", "The values leave out spin–orbit coupling.", "The remaining notes are on the crystal's structure and ground state.", "Without spin–orbit coupling, the gap in r²SCAN of a compound of Pb, Bi or Po can be far wider than the real one, as it is in PbTe and Bi₂Te₃."], "structure": {"cell": {"a": 5.971, "c": 11.973}, "sites": [["Ti", "8c", 0, 0, 0.2436], ["Ni", "8d", 0.2489, 0.25, 0.125], ["In", "4a", 0, 0, 0], ["Bi", "4b", 0, 0, 0.5]], "relaxed_in": "r²SCAN", "starting_structure": "a calculated one from the Open Quantum Materials Database"}, "values": {"mean_charges_e": {"Ti": 1.36, "Ni": -1.07, "In": -0.15, "Bi": -0.43}, "mean_basin_volumes_Å3": {"Ti": 11.7, "Ni": 17.3, "In": 22.0, "Bi": 26.7}}, "ground_state": {"method": "r²SCAN", "program": "our DFT code", "energy_above_hull_meV_per_atom": 0, "magnetic_order": "none"}, "run_times": {"this_property": ["Our DFT code, r²SCAN single point with Bader charges (12 atoms, 200 k-points): 33 s on 4 vCPUs (AMD EPYC)."]}}